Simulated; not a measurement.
{"formula": "Na4Er3TmSe8", "space_group": "R-3m", "property": "relaxed structure and formation energy", "method": {"name": "r²SCAN+rVV10", "program": "our DFT code"}, "notes": ["A learned potential took the relaxation's first steps, and DFT finished it. No distortion of lower symmetry was looked for, except any that an order of spins or orbitals brings, so the crystal may be unstable against one.", "The hull is built from a list of measured and predicted phases of these elements, in the same method. Most of those were relaxed by a learned potential and then loosely by DFT, which in a few left the potential's cell as it was.", "A label such as Na1 counts that element's sites, in the structure's order.", "The formation energy is relative to bcc Na, hcp Er (taken without spin, though weak 5d moments would lower that metal by about 20 meV per atom in r²SCAN with 4f frozen), hcp Tm (taken without spin, though weak 5d moments would lower that metal by about 25 meV per atom in r²SCAN with 4f frozen) and trigonal Se.", "Our list of phases has no other structure of this formula, so none was compared.", "Er and Tm are calculated as trivalent, with their 4f electrons held in the core, so those moments and levels are left out. Their PAW files are pslibrary's, regenerated with an added f projector that was set by agreement with VASP.", "Holding 4f in the core leaves false steps in formation energy from one lanthanide to the next. The energy above the hull mostly cancels these steps. A frozen 4f shell overstates the lanthanides' contraction. In our r²SCAN tests against measured cells, insulators' volumes were typically 2% too large with Pr or Nd and 1 to 2% too small with Dy to Tm, against 0.5% too large with Y, La or Lu. Tm's empty 4f level may really lie below the conduction band, and narrow the gap.", "The gap in r²SCAN+rVV10 is usually too narrow, unless a real 4f level lies inside it."], "caution": "Some of these results are doubtful; see the notes after them.", "structure": {"cell": {"a": 8.125, "c": 20.574}, "sites": [["Na", "3a", 0, 0, 0], ["Na", "9e", 0.5, 0, 0], ["Er", "9d", 0.5, 0, 0.5], ["Tm", "3b", 0, 0, 0.5], ["Se", "6c", 0, 0, 0.2436], ["Se", "18h", 0.1662, 0.8338, 0.5768]], "relaxed_in": "r²SCAN+rVV10", "before_relaxation": {"source": "a calculated one from the Alexandria database", "space_group": "R-3m", "cell": {"a": 8.216, "c": 21.026}, "sites": [["Na", "3a", 0, 0, 0], ["Na", "9e", 0.5, 0, 0], ["Er", "9d", 0.5, 0, 0.5], ["Tm", "3b", 0, 0, 0.5], ["Se", "6c", 0, 0, 0.2425], ["Se", "18h", 0.1662, 0.8338, 0.5757]]}}, "values": {"formation_energy_eV_per_atom": -1.991, "energy_above_hull_meV_per_atom": 0, "band_gap_eV": 2.22, "density_g_per_cm3": 5.91, "volume_Å3_per_atom": 24.51, "magnetic_order_without_4f_moments": "none", "dimensions_of_bonding": 3, "is_polar": false, "nearest_neighbours_Å": {"Tm–Se": 2.82, "Er–Se": 2.83, "Na–Se": 2.98}, "neighbours": {"Na1": "6 Se at 2.99 Å [NaSe₆ octahedron, angles 86 to 94°]", "Na2": "6 Se at 2.98 Å [NaSe₆ octahedron, angles 85 to 95°]", "Er": "6 Se at 2.83 Å [ErSe₆ octahedron]", "Tm": "6 Se at 2.82 Å [TmSe₆ octahedron]", "Se1": "3 Er at 2.83 Å and 3 Na at 2.98 Å", "Se2": "1 Tm at 2.82 Å, 2 Er at 2.83 Å and 3 Na (2 at 2.98 and 1 at 2.99 Å)"}, "lowest_mixture_of_other_formulas": [{"formula": "NaErSe2", "space_group": "R-3m", "share_of_atoms": 0.75, "formation_energy_eV_per_atom": -1.991, "structure_is_from": "the Materials Project"}, {"formula": "NaTmSe2", "space_group": "R-3m", "share_of_atoms": 0.25, "formation_energy_eV_per_atom": -1.99, "structure_is_by_analogy": true}], "energy_above_that_mixture_meV_per_atom": 0}, "notes_on_the_results": {"notes": ["Through its 6 Se, Na1 shares edges with 6 Na and 6 Er, and corners with 6 Tm. Through its 6 Se, Na2 shares edges with 6 Na, 4 Er and 2 Tm, and corners with 6 Er. Through its 6 Se, Er shares edges with 6 Na, 4 Er and 2 Tm, and corners with 6 Na. Through its 6 Se, Tm shares edges with 6 Na and 6 Er, and corners with 6 Na.", "No moments survive from a start with parallel spins.", "Whether the band gap is direct is left open, since the calculated cell is nearly 4 copies of a smaller one, whose bands it folds together."], "on_the_method": {"known_error": "On compounds with a large volume per atom in our tests, it missed measured formation enthalpies by 0.06 eV per atom and volumes by 1.7% on average. Its competing phases and elements may have used any of our builds. Put on one zero, their energies agreed within 0.13 meV per atom in nine of ten, but about one magnetic run in fifty ended in another state."}}, "run_times": {"relaxation_and_ground_state": ["The learned potential PET-OMat, first guess at the structure, which DFT may not use (16 atoms): 8 s on 4 vCPUs (Intel Xeon).", "Our DFT code, r²SCAN+rVV10 single point, 2 runs (16 atoms): 23 s (3×3×3 k-mesh, spin-polarised) and 29 s (100 k-points) on 4 vCPUs (Intel Xeon).", "Our DFT code, r²SCAN+rVV10 relaxation (16 atoms, 3×3×3 k-mesh, 5 steps): 13 s on 16 vCPUs (Intel Xeon).", "Our DFT code, r²SCAN+rVV10 single point with band energies (16 atoms, 3×3×3 k-mesh, bands at 35 k-points): 15 s on 16 vCPUs (Intel Xeon).", "Our DFT code, r²SCAN+rVV10 single point with band energies (16 atoms, 3×3×3 k-mesh, bands at 3 k-points): 18 s on 4 vCPUs (Intel Xeon).", "Together these used 13 vCPU-minutes."]}}